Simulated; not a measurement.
{"formula": "Sr2ZnRuO6", "space_group": "C2/m", "property": "surface energy and work function", "of": {"face": "(2 0 -1)", "terminations": ["SrO2, with O at 0.34 Å beneath it as cut", "Zn, with SrO2 at 1.08 Å beneath it as cut"]}, "method": {"name": "r²SCAN on a slab", "program": "dft", "known_error": "In our r²SCAN tests on four faces of Fe and Ni, work functions were 0.25 to 1.0 eV too low, and Fe's mean surface energy matched measurement; other magnets' are untested."}, "notes": ["The slab was started in the crystal's magnetic order, and no other was tried at the face.", "The surface stress is rough: in our test on one face of a metal, it went from 0.8 to 1.9 N/m with the mesh and the thickness.", "The moments are sizes, for each element's outermost atoms, however deep those lie. Each is within a sphere whose radius is about 0.4 of its atom's shortest bond, so a change in that bond at the face changes the value by that alone.", "The cut breaks 22.4 Sr–O (2.63 to 3.09 Å) and 11.2 Zn–O (2.05 to 2.06 Å) bonds per nm², for the two new faces together.", "The slab's two sides differ, so its energy and stress are their means, and any pair of numbers is in the order of the terminations.", "The slab is bare and stoichiometric. A learned potential (PET-OMat) chose its cut and starting positions, from which r²SCAN relaxed it, with its middle held. A reconstruction may have been missed, and no other thickness was tried.", "The remaining notes are on the crystal's structure and ground state.", "Without a U, r²SCAN can turn an insulating oxide or halide with moments into a metal.", "r²SCAN can give a metal moments that are too large, or that the real one lacks, and can choose the wrong order."], "caution": "The crystal's structure or ground state is in some doubt; see the notes after the results.", "values": {"mean_surface_energy_J_per_m2": 1.12, "work_function_eV": [4.52, 3.98], "mean_tensile_surface_stress_averaged_over_directions_N_per_m": -0.7, "outer_atoms_move_out_from_slab_middle_A": [{"O": -0.17, "Sr": -0.22}, {"Zn": -0.47}], "moment_within_spheres_of_topmost_atoms_μB": [{"Ru": 0.51}, {"Ru": 1.45}], "their_moment_within_spheres_in_the_crystal_μB": [{"Ru": 1.08}, {"Ru": 1.08}]}, "structure": {"cell": {"a": 9.626, "b": 5.556, "c": 5.621, "beta": 125.56}, "sites": [["Sr", "4i", 0.2502, 0, 0.7479], ["Zn", "2a", 0, 0, 0], ["Ru", "2d", 0, 0.5, 0.5], ["O", "4i", 0.2591, 0, 0.2064], ["O", "8j", 0.0279, 0.2579, 0.2883]], "relaxed_in": "r²SCAN", "starting_structure": "a calculated one from the Alexandria database", "slab": {"atoms": 30, "thickness_A": 13.7, "surface_cell": {"a": 5.56, "b": 5.57, "gamma": 119.9}}}, "ground_state": {"method": "r²SCAN", "program": "dft", "energy_above_hull_meV_per_atom": 11, "magnetic_order": "ferromagnetic"}, "notes_on_the_results": {"notes": ["Another cut of this face gives 1.03 J/m².", "The remaining notes are on the crystal's structure and ground state.", "The ground state leaves out spin–orbit coupling, which is strong on Ru, and can change or remove the moments, and with them the order and any gap."]}, "run_times": {"this_property": ["The learned potential PET-OMat, first guess at the structure, which DFT may not use (10 atoms): 10 s on 4 vCPUs (Intel Xeon).", "The learned potential PET-OMat, screening and relaxations of candidate slabs, 3 runs (at most 96 atoms): from 2.9 min (1 face) to 4.0 min (12 faces) on 16 vCPUs, summing to 9.9 min.", "r²SCAN relaxation in a fixed cell, 5 runs (spin-polarised, cell with vacuum): from 75 s (30 atoms, 49 k-points, 6 steps) to 3.7 min (60 atoms, 28 k-points, 10 steps) on 16 vCPUs, summing to 13 min.", "r²SCAN single point, 10 runs (spin-polarised): from 39 s (10 atoms, 1,500 k-points) to 4.0 min (60 atoms, 60 k-points, cell with vacuum) on 16 vCPUs, summing to 18 min.", "Together these used 11 vCPU-hours.", "These runs were for 5 cuts of its faces together."]}}